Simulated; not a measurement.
{"property": "capture of carriers at a defect's level", "host": "β-Si₃N₄", "formula": "Si3N4", "space_group": "P6_3/m", "defect": "C on a site of Si next to Mg on a site of Si", "symbol": "C_Si–Mg_Si", "level": "(-2/-3)", "method": "Every value is calculated by DFT, and not measured, in our plane-wave PAW DFT code. Each is under its method's name: the screened hybrid HSE06; DD-r²SCAN, which is r²SCAN with a share of 1/ε∞ = 0.248 of unscreened exact exchange; the middle-range hybrid HISS; or plain r²SCAN, whose gap is too narrow. The cell has 168 sites, on r²SCAN's lattice, with one mean-value k-point and smooth cutoffs centred on 480 eV (HSE06 and HISS) and 510 eV (DD-r²SCAN and r²SCAN). Each charge's start came from a search of many sites, shapes and spins in r²SCAN and HSE06, on an earlier build. HSE06 relaxed those starts. To find two states that a downhill path joins, one charge's structure is then given the other charge and relaxed. Each method relaxed both states at those spins, and followed each along the line through the minima, with closed shells kept unpolarised. Lower electronic states were searched for at both minima's structures, and not at the other points. The points take a looser SCF tolerance than the default, which moved a test's energy by under 0.2 meV. Where the carrier leaves its orbital on the defect, the difference of the two curves is extended as a straight line. Levels have Kumagai and Oba's correction (Phys. Rev. B 89, 195205), and count from that method's own band edges. The ions beyond the cell are added, as a second vibration that a point charge displaces, to the relaxation energies, Huang–Rhys factors, light, barriers and cross-sections. Cross-sections follow Alkauskas, Yan and Van de Walle (Phys. Rev. B 90, 075202), on each method's anharmonic curves. All take HSE06's electron–phonon coupling with the bands within 26 meV of the edge, uncorrected for the cell's charge, and a point charge's Sommerfeld factor at HSE06's harmonic mean mass. That analysis is by our own code. There is no spin–orbit coupling, dispersion term, vibrational entropy or narrowing of the gap by vibrations.", "lab_check": {"result": "This kind missed most of the marks that were set before it was compared with measurements. Only its levels passed. The figures are HSE06's, mostly for Si, Ge and GaN, and no gate oxide or silicon nitride was checked.", "levels": "Passed in HSE06 and DD-r²SCAN, and missed in the other two. 55 of 57 were found, and missed by 0.13 eV on average (10% of the gap), and by up to 0.67. DD-r²SCAN's missed by 0.13, HISS's by 0.18 and r²SCAN's by 0.28. Differences within a host missed by 0.14 eV, which is 90% of their mean size, though those over 0.2 eV had the right sign in 93% of pairs. The only three in oxides (Ga₂O₃ and ZnO) were all about 0.4 eV too shallow (34 to 71% of their depth). HSE06's gaps of GaN and AlN are 8% too narrow, and the other hybrids' 5 to 16% too wide. Oxides' gaps may be further off.", "relaxation_energies": "Missed. 20 were too large by 0.17 eV on average (53% of the measured mean), as an offset and not a factor, and the other hybrids' were larger still. In GaN about 0.07 eV of that comes from how the measured ones are defined. Changes within a host were good to 28%, and those over 0.1 eV had the right sign in 96% of pairs. Ten phonon energies were 37% too low, largely as they leave out the ions beyond the cell.", "light": "Missed. All 16 energies were too low, by 0.45 eV on average (17%; DD-r²SCAN's missed by 12% and HISS's by 11%) and by up to 1.3 in ZnO, though changes over 0.2 eV within a host all had the right sign. Ten widths in GaN were within 11% on average, but their order was unreliable.", "cross_sections": "Missed badly. 30 of 44 got a value. The 16 that release under three times their relaxation energy were off by a median factor of 10, and by up to 10⁵. The other 14 were off by a median factor of about 6,000, and by up to 10¹⁰ or more, nearly all too low, as were all 7 at attractive centres.", "barriers": "Missed. The cross-sections' own had a value for only 11, which missed by 0.02 eV on average, or as much as their size. Of the 16 classical barriers on the curves, 8 were under 0.1 eV, and the rest were 0.12 to 2.3 eV. So a high barrier or a small cross-section here doesn't show that the real capture is slow."}, "known_error": "A random sample, of 69 levels of 25 defects, was repeated in HSE06 in a cell about twice as large, at one k-point. In gaps over 2 eV the levels moved by 0.3% of the gap on average, the relaxation energies by 1.5% of their mean and the barriers by 5% of theirs. In narrower gaps those were 1.3%, 7% and 27%, the last mostly in a few cases. Cross-sections typically moved under twofold, but at worst by over 10⁵ (in Ge). By the later, fuller set of those repeats, about one in nine distances between the minima, and one in seven Huang–Rhys factors, moved by 10% or more. Searching 26 crossings in all coordinates changed their barriers by about 20% of their mean, and lowered 5 by over 0.1 eV. In a small cell, VASP's HSE06 repeated 172 sums of the two relaxation energies to 0.3% of their mean in the wider gaps, and to 0.5% in the narrower. In one more it ended in another electronic state, and was 55% higher. A barrier that rests on an extended curve is rough. Searching 61 defects again, with three times the random moves, found a lower state at 7 of their 183 stable charges (4%).", "definitions": "Q is the mass-weighted distance along the straight line from the higher charge's minimum (x = 0) to the lower's (x = 1). A charge's relaxation energy is its energy at the other's structure above its own minimum. Its phonon energy is from the cell's curvature along Q about that minimum, and its Huang–Rhys factor counts the phonons in its relaxation. A barrier on the curves is the least classical energy at which the two states meet, with the carrier at its band's edge. Tunnelling or a crossing off the line can make a real activation energy far lower, and a repulsive centre's field adds to it. Marcus's is (released − λ)²/4λ, for the mean relaxation energy λ, where the two are within twofold. A capture is inverted if it releases more than the final charge's relaxation energy. Light's energies are vertical ones, between the level and that band's edge. They're given where they lie in the gap and both charges keep the carrier on the defect, and don't show that it glows. A width is at half height, for a Gaussian. It takes one vibration along the line for all those in the cell, and so is narrower than they would give wherever soft and stiff ones both take part. A cross-section is for direct capture by many phonons alone, into one final structure, and is the coefficient over √(3kT/m), with the density-of-states mass. It leaves out capture through excited or hydrogen-like states, other vibrations, Auger capture and light, so a real one can be far larger. The carrier is taken to be in its band, though many oxides trap holes by themselves. A host's atom between the sites, with an empty site beside it, has sometimes just swung aside by about 1 Å, with its bonds whole. A small v is a vacancy.", "notes_with_values_in_HSE06_unless_they_name_another_method": ["Some of these results are doubtful; see the notes after them."], "band_gap_eV": {"HSE06": 5.77, "DD-r²SCAN": 6.95, "HISS": 6.62, "r²SCAN": 4.99}, "level_above_valence_band_eV": {"HSE06": 4.84, "DD-r²SCAN": 5.3, "HISS": 5.3, "r²SCAN": 4.2}, "distance_between_the_minima_u½Å": {"HSE06": 0.96, "DD-r²SCAN": 0.93, "HISS": 0.91, "r²SCAN": 1.0}, "longest_move_of_an_atom_Å": {"HSE06": 0.12, "DD-r²SCAN": 0.12, "HISS": 0.11, "r²SCAN": 0.14}, "part_of_each_relaxation_energy_from_ions_beyond_the_cell_eV": 0.21, "states": [{"charge": -2, "net_spin_μB": 0, "structure_in_HSE06": "One C lies 0.58 Å from a 4-fold site of Si, with 3 N at 1.32 to 1.46 Å. One Mg lies on a 4-fold site of Si, with 4 N at 1.93 to 2.04 Å. Those two atoms are 3.03 Å apart.", "relaxation_energy_eV": {"HSE06": 0.75, "DD-r²SCAN": 0.81, "HISS": 0.83, "r²SCAN": 0.71}, "phonon_energy_meV": {"HSE06": 71, "DD-r²SCAN": 78, "HISS": 82, "r²SCAN": 66}, "Huang_Rhys_factor": {"HSE06": 9.3, "DD-r²SCAN": 9.3, "HISS": 9.3, "r²SCAN": 9.2}}, {"charge": -3, "net_spin_μB": 1, "structure_in_HSE06": "One C lies 0.63 Å from a 4-fold site of Si, with 3 N at 1.38 to 1.46 Å. One Mg lies on a 4-fold site of Si, with 4 N at 1.94 to 2.01 Å. Those two atoms are 3.05 Å apart.", "relaxation_energy_eV": {"HSE06": 0.71, "DD-r²SCAN": 0.78, "HISS": 0.8, "r²SCAN": 0.69}, "phonon_energy_meV": {"HSE06": 68, "DD-r²SCAN": 74, "HISS": 77, "r²SCAN": 63}, "Huang_Rhys_factor": {"HSE06": 9.1, "DD-r²SCAN": 9.3, "HISS": 9.3, "r²SCAN": 9.2}}], "electron_capture": {"reaction": "C_Si–Mg_Si(-2) + e⁻ → C_Si–Mg_Si(-3)", "centre": "repulsive", "energy_released_eV": {"HSE06": 0.93, "DD-r²SCAN": 1.65, "HISS": 1.32, "r²SCAN": 0.79}, "barrier_on_the_curves_eV": {"HSE06": 0.02, "HISS": 0.09, "r²SCAN": 0.0}, "Marcus's_barrier_eV": {"HSE06": 0.01, "DD-r²SCAN": 0.23, "HISS": 0.08, "r²SCAN": 0.0}, "emitted_light_eV": {"HSE06": 0.21, "DD-r²SCAN": 0.87, "HISS": 0.52, "r²SCAN": 0.1}, "its_width_at_0_K_eV": {"DD-r²SCAN": 0.62}, "absorbed_light_that_frees_the_carrier_eV": {"HSE06": 1.68, "DD-r²SCAN": 2.46, "HISS": 2.16, "r²SCAN": 1.51}, "doubts_on_the_cross_section": "A point charge overstates the repulsion of so heavy or weakly screened a carrier.", "direct_multiphonon_cross_section_at_300_K_cm²": {"HSE06": 2.8e-20, "DD-r²SCAN": 8.3e-22, "HISS": 7.9e-21, "r²SCAN": 3.6e-20}, "its_range_among_the_hybrids_in_decades": 1.5, "in_HSE06": {"coupling_eV_per_u½Å": 0.042, "coupling_taken_at": "C_Si–Mg_Si(-3)", "Sommerfeld_factor_at_300_K": 1.1e-05, "coefficient_at_300_K_cm³_per_s": 3.8e-13, "cross_section_cm²": {"150 K": 8.6e-22, "450 K": 1.4e-19}, "its_activation_energy_near_300_K_eV": 0.11}}, "hole_capture": {"reaction": "C_Si–Mg_Si(-3) + h⁺ → C_Si–Mg_Si(-2)", "centre": "attractive", "energy_released_eV": {"HSE06": 4.84, "DD-r²SCAN": 5.3, "HISS": 5.3, "r²SCAN": 4.2}, "barrier_on_the_curves_eV": {"HSE06": "over 2.5", "DD-r²SCAN": "over 2.5", "HISS": "over 2.5", "r²SCAN": "over 2.5"}, "Marcus's_barrier_eV": {"HSE06": "over 2.5", "DD-r²SCAN": "over 2.5", "HISS": "over 2.5", "r²SCAN": "over 2.5"}, "emitted_light_eV": {"HSE06": 4.09, "DD-r²SCAN": 4.49, "HISS": 4.47, "r²SCAN": 3.48}, "its_width_at_0_K_eV": {"HSE06": 0.61, "DD-r²SCAN": 0.64, "HISS": 0.65, "r²SCAN": 0.58}, "absorbed_light_that_frees_the_carrier_eV": {"HSE06": 5.55, "DD-r²SCAN": 6.08, "HISS": 6.1, "r²SCAN": 4.88}, "doubts_on_the_cross_section": "In HSE06 the capture releases over three times its relaxation energy, where one vibration gives far too little, and other routes usually take over. An attractive centre often captures much faster through its hydrogen-like states.", "direct_multiphonon_cross_section_at_300_K_cm²": {"HSE06": "under 1e-24", "DD-r²SCAN": "under 1e-24", "HISS": "under 1e-24", "r²SCAN": "under 1e-24"}, "in_HSE06": {"coupling_eV_per_u½Å": 0.012, "coupling_taken_at": "C_Si–Mg_Si(-2)", "Sommerfeld_factor_at_300_K": 62.0}}, "agreement_between_methods": {"the_level_lies": {"in the gap's upper half": "HSE06, DD-r²SCAN, HISS and r²SCAN"}, "the_lower_barrier_on_the_curves_is": {"the electron's": "HSE06, DD-r²SCAN, HISS and r²SCAN"}, "the_electron's_capture_is": {"inverted": "HSE06, DD-r²SCAN, HISS and r²SCAN"}, "the_hole's_capture_is": {"inverted": "HSE06, DD-r²SCAN, HISS and r²SCAN"}, "range_of_λ_among_the_hybrids_as_percent_of_its_mean": 11}, "atoms_in_HSE06": {"orbital_that_takes_the_carrier": "By Löwdin's projections at x = 0.5 and one k-point, which can make like atoms differ, it has 50% on C1 (mostly p), 12% on N1 (mostly p) and 7% on N2 (mostly p), and 2% on the half of the atoms that is furthest from the defect.", "bonds_and_near_distances_that_change_most_Å_from_-2_to_-3": ["N1–C1 1.320 → 1.381", "N2–C1 1.388 → 1.445", "N1–Mg1 2.041 → 1.984", "Si1–N2 1.796 → 1.745", "Si3–N2 1.785 → 1.735", "Si2–N1 1.716 → 1.671"], "columns": "atom | place at x = 0, in Å from the defect's middle | move to x = 1, in Å | moments at x = 0 and 1, in μB | Bader charges likewise", "nearest_atoms": ["C1 | 1.04 0.56 -0.94 | 0.00 0.02 -0.07 | 0.00 0.47 | 1.48 1.12", "Mg1 | -1.04 -0.56 0.94 | 0.01 0.04 -0.01 | 0.00 0.02 | 1.71 1.70", "N1 | -0.08 -0.12 -0.80 | -0.06 0.01 0.01 | 0.00 0.11 | -1.83 -1.89", "N2 | 2.22 -0.08 -0.60 | 0.03 -0.03 -0.04 | 0.00 0.06 | -1.85 -1.96", "N3 | 1.05 1.67 -1.90 | 0.00 0.04 -0.05 | 0.00 0.05 | -1.89 -1.99", "N4 | -0.28 -0.15 2.67 | 0.00 0.01 0.01 | 0.00 0.00 | -2.39 -2.39", "N5 | -1.48 -2.50 0.96 | 0.00 0.01 0.01 | 0.00 0.00 | -2.37 -2.37", "N6 | -2.90 0.14 0.97 | -0.02 -0.01 0.01 | 0.00 0.00 | -2.37 -2.38", "N7 | 0.97 1.85 1.11 | 0.07 0.05 0.09 | 0.00 0.02 | -2.27 -2.31", "Si1 | 2.06 -1.86 -0.47 | 0.00 0.03 -0.02 | 0.00 0.02 | 3.17 3.17", "Si2 | -1.21 -0.60 -2.00 | 0.02 -0.02 0.02 | 0.00 0.03 | 3.19 3.17", "Si3 | 3.88 0.56 -0.49 | -0.03 -0.02 0.00 | 0.00 0.02 | 3.18 3.18"]}, "curves_in_HSE06": {"columns": "x | Q in u½Å | the cell's energy in eV above its own minimum, of C_Si–Mg_Si(-2) | of C_Si–Mg_Si(-3). Brackets mark a point that the curve leaves out, as one charge's electrons are changing their state there or before it, and a dash one that wasn't obtained.", "points": ["-2.10 | -2.02 | 2.603 | (4.685)", "-1.55 | -1.49 | 1.404 | 3.272", "-1.02 | -0.98 | 0.604 | 2.078", "-0.50 | -0.48 | 0.143 | 1.146", "0.00 | 0.00 | 0.000 | 0.508", "0.25 | 0.24 | 0.035 | 0.285", "0.50 | 0.48 | 0.139 | 0.126", "0.75 | 0.72 | 0.310 | 0.032", "1.00 | 0.96 | 0.548 | 0.000", "1.53 | 1.46 | 1.257 | 0.139", "2.10 | 2.01 | 2.333 | 0.597", "2.68 | 2.58 | 3.756 | 1.396", "3.31 | 3.18 | 5.585 | 2.595"]}, "host_crystal": {"primitive_cell_Å": ["0.0000 0.0000 -2.9061", "3.8027 -6.5865 0.0000", "-7.6055 0.0000 0.0000"], "supercell_matrix": [[0, 2, 1], [0, 1, -1], [-4, -1, 0]], "nearest_image_Å": 13.2, "means_over_directions_in_r²SCAN": {"optical_permittivity": 4.02, "static_permittivity": 7.75, "mean_longitudinal_optical_phonon_meV": 130}, "masses_of_one_band_and_valley_in_HSE06": {"electron": {"density_of_states": 0.71, "harmonic_mean": 0.47}, "hole": {"density_of_states": 1.0, "harmonic_mean": 0.96}}}, "notes_on_the_results": {"notes_with_values_in_HSE06_unless_they_name_another_method": ["This C_Si–Mg_Si(-2) lies 0.15 eV above the lowest that was found at that charge, and so is metastable. The level between the two charges' lowest states is at 4.99 eV from the valence band's edge.", "C_Si–Mg_Si(-3) is never the lowest charge (a negative U), by at least 0.02 eV: -2 and -4 are equal at 4.97 eV from the valence band's edge.", "In the search for starts this pair at -3 lay above its separated parts at every Fermi level, so there it isn't bound, and would last only while they can't move."]}, "run_times": ["HSE06 relaxation and search for lower electronic states in our DFT code, 4 runs (168 atoms): 19 to 23 s each on one H100.", "HSE06 in our DFT code: both charges' relaxations, the points of both curves, and the searches for lower electronic states (168 atoms): 128 s on one H100.", "HSE06 relaxation of the perfect supercell, and band edges in the primitive cell, in our DFT code (168 atoms): 27 s on one H200.", "HSE06 electron–phonon couplings with the band edges in our DFT code (168 atoms): 118 s on one H100.", "DD-r²SCAN in our DFT code: both charges' relaxations, the points of both curves, and the searches for lower electronic states (168 atoms): 158 s on one H100.", "DD-r²SCAN relaxation of the perfect supercell, and band edges in the primitive cell, in our DFT code (168 atoms): 17 s on one H200.", "HISS in our DFT code: both charges' relaxations, the points of both curves, and the searches for lower electronic states (168 atoms): 183 s on one H100.", "HISS relaxation of the perfect supercell, and band edges in the primitive cell, in our DFT code (168 atoms): 37 s on one H200.", "r²SCAN in our DFT code: both charges' relaxations, the points of both curves, and the searches for lower electronic states (168 atoms): 520 s on 32 vCPUs (Intel Xeon 6975P-C).", "r²SCAN relaxation of the perfect supercell, and band edges in the primitive cell, in our DFT code (168 atoms): 12 s on 32 vCPUs (AMD EPYC)."]}